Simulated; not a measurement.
{"formula": "MgMn3Rh3P4", "space_group": "P-6m2", "property": "orbital make-up of the electronic states", "method": {"name": "r²SCAN, with Löwdin's projections of the states", "program": "our DFT code", "known_error": "In our tests on 61 crystals, our DFT code and VASP agreed within 0.05 eV on a centre and 1 point on a share nine times in ten, but another choice of orbitals often changes a share by 10 to 60% of itself, and typically moves a centre by 0.1 eV, or by 0.3 for an early metal's d and 0.7 for a metal's p."}, "notes": ["Our DFT code projects the states on free atoms' orbitals, made orthogonal by Löwdin's method, and our own script averages over energy, so counts and shares are approximate.", "A shell's centre is the mean energy of the middle 80% of its filled states, over all its element's atoms, and its marks are the means around their 10% and 90% points. Its count includes its share of the bonds, so a formally empty shell has one too.", "Energies are from the Fermi level, and states are counted down to −12 eV, or −17 for P 3p. A shell may have gaps between its marks, so its centre is a mean and needn't be a level. Weight in a distant band can pull a mark far out, and the centre too.", "Densities of states are of both spins, and are converged to about 5%, except beside narrow peaks and in dips. Those at the Fermi level are averaged over about 0.1 eV, so beside a steep edge they take in its tail.", "The rest of the states lies in shells that aren't named, such as most elements' outer s, or in no orbital, as between the atoms. Most metals' empty p shells aren't projected on, so their neighbours' counts and shares take in part of that weight.", "The remaining notes are on the crystal's structure and ground state.", "r²SCAN can give a metal moments that are too large, or that the real one lacks, and can choose the wrong order."], "structure": {"cell": {"a": 7.06, "c": 3.519}, "sites": [["Mg", "1a", 0, 0, 0], ["Mn", "3j", 0.54, 0.46, 0], ["Rh", "3k", 0.1979, 0.8021, 0.5], ["P", "1c", "1/3", "2/3", 0], ["P", "3k", 0.8215, 0.1785, 0.5]], "relaxed_in": "r²SCAN", "starting_structure": "a calculated one from the Open Quantum Materials Database"}, "values": {"filled_shells": {"Mn 3d": {"electrons_per_atom": 5.7, "centre_eV": -2.86, "lower_mark_eV": -5.2, "upper_mark_eV": -1.0}, "Rh 4d": {"electrons_per_atom": 8.3, "centre_eV": -3.49, "lower_mark_eV": -6.3, "upper_mark_eV": -1.3}, "P 3p": {"electrons_per_atom": 3.8, "centre_eV": -4.94, "lower_mark_eV": -7.2, "upper_mark_eV": -1.4}}, "states_at_the_fermi_level_per_eV_per_atom": 0.42, "mean_states_per_eV_per_atom_in_ranges_from_the_fermi_level": {"−1.5 to 0 eV": 0.48, "−0.3 to 0 eV": 0.42, "0 to 0.3 eV": 0.28, "0 to 1.5 eV": 0.47}, "shares_at_the_fermi_level_percent": {"Rh 4d": 33, "Mn 3d": 32, "P 3p": 24, "the rest": 10}, "states_at_the_fermi_level_per_eV_per_atom_of_its_element": {"Mn 3d": 0.49, "Rh 4d": 0.51, "P 3p": 0.28}}, "ground_state": {"method": "r²SCAN", "program": "our DFT code", "energy_above_hull_meV_per_atom": 1, "magnetic_order": "antiferromagnetic"}, "notes_on_the_results": {"notes": ["Within 1.5 eV of the Fermi level the density of states, per eV and atom and averaged over about 0.1 eV, is highest (0.67) at −1.10 eV. Within 1.5 eV of the Fermi level it is lowest (0.20) at +0.35 eV."]}, "run_times": {"this_property": ["Our DFT code, r²SCAN single point with density of states (22 atoms, 180 k-points, 1,210-point k-mesh for the density of states, spin-polarised): 82 s on 16 vCPUs (AMD EPYC)."]}}